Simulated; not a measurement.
{"formula": "HoPd2Ge2", "space_group": "I4/mmm", "property": "pair of antisites", "of": {"defect": "Ge and Pd on each other's sites", "charge": 0}, "method": {"name": "r²SCAN supercell, relaxed in a fixed cell", "program": "our DFT code", "known_error": "It wasn't checked against measurement; in our tests larger cells changed it by up to 0.52 eV, and may change it by more where the two atoms aren't neighbours or leave their sites."}, "notes": ["Two nearby atoms of unlike elements, from among Ge, Ho and Pd, were exchanged in a supercell of 50 atoms that repeats every 9.4 Å, and all atoms were relaxed in the fixed cell.", "The remaining notes are on the crystal's structure and ground state.", "Ho is calculated as trivalent, with its 4f electrons held in the core, so their moment and levels are left out. Its PAW file is pslibrary's, regenerated with an added f projector that was set by agreement with VASP."], "structure": {"cell": {"a": 4.211, "c": 10.149}, "sites": [["Ho", "2a", 0, 0, 0], ["Pd", "4d", 0, 0.5, 0.25], ["Ge", "4e", 0, 0, 0.3816]], "relaxed_in": "r²SCAN", "starting_structure": "a measured one from the Crystallography Open Database"}, "values": {"energy_to_exchange_two_nearby_atoms_eV": 1.59}, "ground_state": {"method": "r²SCAN", "program": "our DFT code", "energy_above_hull_meV_per_atom": 0, "magnetic_order_without_4f_moments": "none"}, "notes_on_the_results": {"notes": ["The cheapest pair that stays exchanged is Ge–Pd (2.49 Å), whose exchange takes 1.59 eV.", "The mean distance to the atoms that were nearest to each site goes from 2.48 to 2.59 Å with Pd on Ge's site (2 Ge and 3 Pd, which end at 2.34 to 2.73 Å) and from 2.49 to 2.53 Å with Ge on Pd's site (1 Pd and 3 Ge, which end at 2.42 to 2.59 Å).", "A learned potential (PET-OMat) gave DFT its first guesses, and found no other low minimum by pushing the atoms around this pair, leaving aside any in which it goes back. Also relaxed: Ho–Pd (5.35 Å), 1.87 eV higher. Ho–Pd (3.30 Å) and Ge–Ho (3.21 Å) don't count, since on relaxing one of the two atoms goes back to its own site. A further pair was relaxed only with that potential, which puts Ge–Ho (3.87 Å) higher, though it can misrank them."]}, "run_times": {"this_property": ["The learned potential PET-OMat, relaxations of a supercell with an antisite pair, 2 runs (50 atoms): 43 s (2 defect positions) and 45 s (3 defect positions) on 16 vCPUs.", "Our DFT code, r²SCAN relaxation in a fixed cell, 6 runs (50 atoms, 18 k-points): from 54 s (4 steps) to 3.4 min (16 steps) on 16 vCPUs (AMD EPYC), summing to 11 min.", "Our DFT code, r²SCAN single point, 11 runs: from 30 s (5 atoms, 1,750 k-points) to 5.5 min (50 atoms, 175 k-points) on 16 vCPUs (AMD EPYC), summing to 22 min.", "Our DFT code, r²SCAN single point (5 atoms, 180 k-points): 11 s on 4 vCPUs (AMD EPYC).", "Together these used 9.2 vCPU-hours.", "Its runs, timed or not, include those on the perfect crystal."]}}